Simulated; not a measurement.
{"formula": "AgIn3P2Se2", "space_group": "P-4m2", "property": "point defect", "of": {"defect": "P vacancy"}, "method": {"name": "DD-RSH-CAM supercell at one k-point, with the atoms held where r²SCAN+rVV10 left them after a search in PBEsol, and corrected for its size", "program": "VASP 6.6.1, with our DFT code for the band gap and the permittivities, and pydefect 0.10.1 for the correction", "known_error": "Seven anion vacancies' levels were 0.2 eV from measured ones on average."}, "notes": ["Those differ slightly, which adds to the error of any difference between the runs, and can by itself fail a check.", "Only the nearest neighbours are listed, so longer bonds may be left out.", "The remaining notes are on the crystal's structure and ground state.", "r²SCAN+rVV10 puts Cu's and Ag's filled d levels too high, so such a compound's gap is typically 0.6 to 1.1 eV too narrow, and can close."], "caution": "Some of these results are doubtful; see the notes after them.", "values": {"host_band_gap_eV": 1.15, "stable_charges": [1, -1], "further_charges_may_be_stable": true, "transition_levels": [{"charges": "+1/-1", "above_valence_band_eV": 0.84, "below_conduction_band_eV": 0.31}]}, "structure": {"cell": {"a": 4.175, "c": 12.172}, "sites": [["Ag", "1a", 0, 0, 0], ["In", "1d", 0, 0, 0.5], ["In", "2f", 0.5, 0.5, 0.2597], ["P", "2g", 0, 0.5, 0.3795], ["Se", "2g", 0, 0.5, 0.8686]], "relaxed_in": "r²SCAN+rVV10", "starting_structure": "a calculated one, made by putting other elements into a structure from the Materials Project or the Crystallography Open Database and relaxing it with the learned potential PET-OMat"}, "ground_state": {"method": "r²SCAN+rVV10", "program": "our DFT code", "energy_above_hull_meV_per_atom": 12, "magnetic_order": "none"}, "notes_on_the_results": {"notes": ["Charges from +3 to −3 were calculated, in a supercell of 64 atoms whose images lie 11.8 Å apart. There, at one mean-value k-point, away from Γ, VASP relaxed 18 defect structures with PBEsol, and then, with r²SCAN+rVV10, the best at each charge that the defect held. A relaxation stops, often at its first step in the second functional, once it is predicted to gain under 4 meV more in the first or 8 meV in the second, and that gain is counted. One that runs out of steps may have up to 50 meV left. The size correction (after Kumagai and Oba) uses a static permittivity of 10.3 to 11.2 by axis, from our DFT code's perturbation theory with r²SCAN. That functional gives this crystal a direct gap of only 0.47 eV, so the permittivity is a rough one, from a coarse k-mesh that avoids the points of high symmetry.", "VASP then ran DD-RSH-CAM on three of the defect's structures and on the perfect cell, with the atoms held. Those are the states that were stable in r²SCAN or might become so, and the hybrid hasn't tested any other charge. The valence-band top is the perfect cell's highest level, moved by r²SCAN's step from its k-point to the true top, and the gap of 1.2 eV is DD-RSH-CAM's by our DFT code. DD-RSH-CAM's share of exact exchange falls from 100% at short range to 11% at long range, which is the inverse of the crystal's electronic permittivity, and is half way between at 0.4 Å.", "As the Fermi level rises through the gap, the defect's charge goes from +1 to −1. (+1/−1) lies 0.84 eV above the valence-band top and 0.31 eV below the conduction-band bottom. It takes more than one electron at once (negative U), and there the charge 0 lies 0.30 eV higher by a hydrogen-like estimate.", "Counting from the valence-band top, the study from r²SCAN+rVV10's energies, in HSE06's gap of 0.9 eV, has (+1/−1) at 0.65 eV. That puts (+1/−1) 0.29 eV below HSE06's conduction-band bottom.", "At a charge of +1, one In atom nearby moves 1.1 Å away from the site, and then has 1 P at 2.51 Å and 2 Se at 2.56 Å, while one other In atom moves 0.7 Å towards the site. At a charge of −1, its 4 nearest In (at first 2.55 Å away) move about 0.35 Å inwards.", "The study in r²SCAN has these doubts, which the hybrid hasn't tested. With the Fermi level at the valence-band top, Se on P's site and a distant vacancy of Se together cost 0.8 eV less, so there this vacancy may turn into such a pair."]}, "run_times": {"this_property": ["Our DFT code, r²SCAN DFPT permittivity and Born charges with their ground state (8 atoms, 243 k-points, further k-points of its own for the field's response): 40 s on 16 vCPUs (AMD EPYC).", "Our DFT code, RPA@r²SCAN dielectric matrix at one q-point with its ground state (8 atoms, 4 k-points, 885 empty bands, 150 eV screening cutoff): 20 s on 16 vCPUs (AMD EPYC).", "Our DFT code, DD-RSH-CAM single point (8 atoms, 147 k-points): 75 s on 16 vCPUs (AMD EPYC).", "Our DFT code, r²SCAN single point, 2 runs (8 atoms): 8 s (50 k-points) and 14 s (243 k-points) on 4 vCPUs (AMD EPYC).", "Our DFT code, r²SCAN single point with band energies, 2 runs (8 atoms, 128 k-points): 12 s (bands at 3 k-points) and 20 s (bands at 78 k-points) on 4 vCPUs (AMD EPYC).", "Our DFT code, HSE06 single point, 2 runs (8 atoms, 147 k-points): 49 to 68 s each on 16 vCPUs (AMD EPYC).", "Our DFT code, r²SCAN single point with band energies (8 atoms, 147 k-points, bands at 4 k-points): 12 s on 4 vCPUs (AMD EPYC).", "Our DFT code, r²SCAN DFPT permittivity and Born charges with their ground state (8 atoms, 36 k-points): 3.8 min on 4 vCPUs (AMD EPYC).", "Our DFT code, r²SCAN DFPT Γ-point phonons with their ground state (8 atoms, 36 k-points): 12 min on 4 vCPUs (AMD EPYC).", "pydefect, finite-size charge corrections, 21 runs: 2 to 3 s each on 4 vCPUs (AMD EPYC), summing to 45 s.", "Its runs, timed or not, include those on the perfect crystal, and the semilocal search for the defect's structures."]}}